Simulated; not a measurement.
{"formula": "HfCo2Ir", "space_group": "P4/mmm", "property": "magnetocrystalline anisotropy and orbital moments", "method": {"name": "r²SCAN with spin–orbit coupling, in the projected form, by second variation, summed by tetrahedra, without the spins' canting", "program": "dft", "known_error": "On 20 ferromagnetic metals in our tests, given their measured structures and orders, it had the measured easy direction for 16 and the anisotropy constant within a factor of two for 10, but another order can reverse its sign. r²SCAN has no unique form for spins that can tilt. On 60 random magnets with small cells, in the DFT code but with smearing, older PAW data and coarser k-meshes, the spin–orbit part in its multicollinear form, which we trust less, differed from the projected form's by a median of 21%, and had the other sign for 6."}, "notes": ["With so heavy an element, second variation can be a third off a self-consistent result.", "The anisotropy is for 0 K, and includes the dipolar energy. We haven't tested the orbital moments against measurements.", "The remaining notes are on the crystal's structure and ground state.", "r²SCAN puts the magnetic metals Cr, Fe and Co too low in energy beside many of their compounds, so one that has been made can seem unstable, most of all where that element is among its competing phases.", "r²SCAN can give a metal moments that are too large, or that the real one lacks, and can choose the wrong order."], "values": {"anisotropy_constant_MJ_per_m3": 3.68, "anisotropy_energy_meV_per_magnetic_atom": 0.64, "easy_axis": "c", "direction_is_clear_of_the_k_point_error": true, "orbital_moments_μB": {"spins along c": {"Co": 0.054}, "spins along a": {"Co": 0.053}}}, "structure": {"cell": {"a": 3.743, "c": 4.006}, "sites": [["Hf", "1a", 0, 0, 0], ["Co", "2e", 0, 0.5, 0.5], ["Ir", "1c", 0.5, 0.5, 0]], "relaxed_in": "r²SCAN", "starting_structure": "a calculated one from the Alexandria database"}, "ground_state": {"method": "r²SCAN", "program": "dft", "energy_above_hull_meV_per_atom": 138, "magnetic_order": "antiferromagnetic"}, "notes_on_the_results": {"notes": ["In the calculated order, spins are parallel out to 3.74 Å, and opposed in all of the Co–Co pairs at 4.01 Å and in all at 4.80 Å. The real crystal's pattern can be another.", "Spin–orbit coupling is added to the collinear state by second variation. In r²SCAN the spin moments within atomic spheres are Co ±1.52 μB.", "The easy axis is c. Spins at right angles to it, along a, cost 0.64 meV per magnetic atom more, so K = 3.68 MJ/m³, to within about 0.21 from the k-points and how they are summed.", "In meV per magnetic atom, the energy along a less that along c is made of +0.75 from spin–orbit coupling in second variation with smearing, −0.07 from removing the smearing and −0.04 from the dipolar fields between the atoms (without a sample's shape). Half the change in each element's spin–orbit energy is Hf +0.02, Co −0.05, Ir +0.84. That splits what two elements cause together equally between them, and would add up to the first part if second order were exact.", "Orbital moments are means over a site's atoms, projected on orthogonalised (Löwdin) atomic orbitals, in second variation, and positive where parallel to the atom's spin.", "The dipolar part is summed over the spin density of the run without spin–orbit coupling. It leaves out each atom's field on itself, taking an atom to be all the points that lie nearest to it.", "In its projected form, r²SCAN sees the spin density only along the direction that is being tested, so a tilt of the spins away from that direction has no exchange field. Symmetry lets the spins cant when they lie along some of these directions. The projected form leaves out the energy of that canting, which can exceed the whole anisotropy, and reverse its sign.", "The finest k-mesh has 3,456 points. The directions' energies are summed on it by tetrahedra, which have no smearing but converge more slowly with the k-mesh. The density, the spin and orbital moments and the elements' shares have a Gaussian smearing of 0.1 eV. The PAW data and the cutoff, of 627 eV, are the defaults of the DFT code."]}, "run_times": {"this_property": ["r²SCAN single point (8 atoms, 432 k-points, spin-polarised): 32 s on 4 vCPUs (Intel Xeon).", "NumPy and SciPy, dipolar sum over the spin density: 4 s on 4 vCPUs (Intel Xeon).", "r²SCAN single point with force-theorem magnetic anisotropy, continued from the converged state (8 atoms, 432 k-points, 3,456-point k-mesh for the non-self-consistent bands, spin-polarised): 5.1 min on 4 vCPUs (Intel Xeon).", "Together these used 23 vCPU-minutes."]}}